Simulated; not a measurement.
{"fragment": "CH3CH2C(O)CHCCHCH", "formula": "C7H8O", "face": "Ir(211)", "about": "Part of a network of reactions for the thermal atomic layer deposition of Ir on itself. The slab was cut from the crystal at rev-vdW-DF2's lattice (a = 3.859 Å), and is 8.5 Å thick, with its lowest 50% of atoms held. It has (111) terraces three atoms wide, between (100) steps. In rev-vdW-DF2's tests of this slab with Cl, CO and an adatom, a finer k-mesh than the energies' moved an energy of adsorption by up to 0.008 eV (0.4%), a wider cell (where the site was the same) by 0.009 eV (0.5%), and more held layers by 0.02 eV (1.2%), where the percentages are of those energies' mean size.", "method": "Plane-wave PAW DFT. rev-vdW-DF2 made the structures and vibrations, from starts that learned potentials proposed, and r²SCAN+rVV10, optB88-vdW and RPBE are single points on those structures. optB88-vdW is close kin to rev-vdW-DF2, so their agreement shows little, and RPBE has no dispersion, so it binds large fragments too weakly. A star marks what is adsorbed. Each fragment is alone in its cell on a clean face, where a film that grows is crowded and rough. Energies are electronic, with no zero-point energy unless they say so. The slab is Ir72, with its lowest 36 atoms held, in a cell of 1.09 nm² by 27.5 Å, with a dipole correction. Its k-mesh is 2×2 shifted for structures and 3×3 shifted for energies, which are extrapolated from a Gaussian smearing of 0.2 eV. Each energy had a search for lower electronic states. rev-vdW-DF2's also tested for a magnet, and the other methods have spin only where it found one. Free molecules and solids were relaxed in rev-vdW-DF2 too, in cells and meshes of their own, and each method has one cutoff for them and the slab. Atoms count as bonded within 1.22 times the sum of their covalent radii plus 0.1 Å, and hollows of different stacking aren't told apart. Wavenumbers are with the slab held still, so by the reduced mass the stretch of a bond to one of its atoms is too low, by up to about half where that atom is much the lighter.", "search": "The learned potential PET-MAD relaxed 112 starts, which were made by docking it at random sites. It then tried 96 changes to the lowest. Another learned potential relaxed 144 more starts. DFT relaxed 5 of the proposed structures.", "known_errors": ["Against 9 binding energies of H, O and small molecules on Ru, Rh and Ir, derived from measurements, the mean absolute error was 0.33 eV (29% of the mean size) in rev-vdW-DF2, 0.49 (43%) in r²SCAN+rVV10, 0.33 (29%) in optB88-vdW and 0.29 (25%) in RPBE. In rev-vdW-DF2, all of them were too strong. RPBE's error is mostly that of NH₃ and two alkanes, which it binds too weakly or not at all. In rev-vdW-DF2, 7 differences between them of over 0.2 eV (0.61 on average) were 25% off, and 100% had the right sign. So rev-vdW-DF2 missed our pass mark (0.2 eV and 25%, with differences under 50% off and 85% right in sign). Trends between faces are barely tested. No measured case had a halogen, a precursor or a large ligand, or was on Mo or a compound.", "A random 75 early fragments were searched again, about three times as hard and from another seed. In rev-vdW-DF2 that found a state over 0.1 eV lower (3% of a mean formation energy) in 6 of them, by at most 0.8 eV. The larger ones among them had had about 50 to 65 starts on PET-MAD, where later ones have 112."], "first_starts_that_became_something_else_on_PET-MAD": {"CH3CH2C(O)CHCCHC* + H*": 3, "CH3CH2C(O)CHCCCH* + H*": 1, "CH3CH2C(O)CCCHC* + 2 H*": 1, "cyclo[C(CH2CH3)(O)CHCCHCH]*": 1, "others": 3}, "formation_energy_eV": {"reaction": "7 CH4(g) + H2O(g) → CH3CH2C(O)CHCCHCH* + 11 H2(g)", "rev-vdW-DF2": 5.11, "r²SCAN+rVV10": 5.59, "optB88-vdW": 5.12, "RPBE": 7.79, "range": "2.68 eV, 45% of their mean size (0.48 eV without RPBE)", "signs": "agree"}, "in_rev-vdW-DF2": {"bonded": "C to 2 Ir (×2); C to 1 Ir (×2); O to 1 Ir", "bonds_to_the_slab_Å": {"C1–Ir(s)": [2.0, 2.24], "C3–Ir(s)": [2.22], "C5–Ir(s)": [2.07, 2.28], "C6–Ir(s)": [2.17], "O9–Ir(s)": [2.11]}, "own_bonds_Å": {"C1–C3": 1.42, "C3–C5": 1.44, "C5–C6": 1.48, "C6–C8": 1.46, "C8–O9": 1.28, "C8–C10": 1.51, "C10–C13": 1.52}, "bader_charge_e": -0.62, "bader_charges_e": {"C1": -0.24, "C3": -0.07, "C5": -0.2, "C6": -0.11, "C8": 0.77, "O9": -1.07, "C10": 0.03, "C13": 0.03}, "work_function_eV": {"clean": 5.53, "with_it": 4.66}, "d_band_centre_of_the_bonded_atoms_when_clean_eV": -2.05, "largest_move_of_a_slab_atom_Å": 0.14, "wavenumbers_cm-1": "41 80 86 141 178 211 226 247 295 342 356 423 471 479 540 575 624 682 762 787 839 894 916 953 996 1034 1041 1097 1117 1194 1230 1231 1280 1338 1360 1362 1374 1423 1438 1444 2894 2917 2936 2998 3002 3004 3020 3028", "poses_and_their_eV_above_it_on_the_structures_mesh": [["C to 2 Ir (×2); C to 1 Ir (×2); O to 1 Ir", 0.0], ["C to 2 Ir (×2); C to 1 Ir (×2); O to 1 Ir", 0.07], ["C to 2 Ir (×2); C to 1 Ir (×2); O to 1 Ir", 0.11], ["C to 2 Ir (×2); C to 1 Ir (×2); O to 1 Ir", 0.39], ["C to 1 Ir (×2); O to 1 Ir", 0.51]], "structure_Å": "C1 0.00 0.00 1.65; H2 0.63 0.63 2.29; C3 -1.37 -0.15 2.02; H4 -1.75 0.36 2.91; C5 -2.29 -0.85 1.17; C6 -3.75 -0.68 1.37; H7 -4.31 -1.62 1.52; C8 -4.37 0.46 2.05; O9 -3.96 1.67 1.96; C10 -5.60 0.19 2.86; H11 -5.28 -0.35 3.78; H12 -6.20 -0.56 2.30; C13 -6.43 1.42 3.20; H14 -6.79 1.91 2.28; H15 -7.31 1.13 3.80; H16 -5.85 2.15 3.77; Ir(s) 0.81 -0.93 0.08; Ir(s) -1.30 0.87 0.05; Ir(s) -1.72 -1.76 -0.59; Ir(s) -3.87 -0.04 -0.70; Ir(s) -3.52 2.51 0.07"}, "run_times": ["a search for a fragment's poses with the learned potential PET-MAD (88 atoms): 790 s on 16 vCPUs (Intel Xeon).", "relaxations with a learned potential, and not DFT (88 atoms): 40 s on one shared H100.", "rev-vdW-DF2 relaxation of a slab, 6 runs (72 to 88 atoms): 37 to 825 s each on 16 vCPUs (AMD EPYC, Intel Xeon).", "rev-vdW-DF2 single point on a slab, with a search for lower electronic states, 3 runs (72 to 88 atoms): 43 to 737 s each on 16 vCPUs (AMD EPYC, Intel Xeon).", "r²SCAN+rVV10 single point on a slab, with a search for lower electronic states, 2 runs (72 to 88 atoms): 228 to 302 s each on 16 vCPUs (AMD EPYC).", "optB88-vdW single point on a slab, with a search for lower electronic states, 2 runs (72 to 88 atoms): 62 to 76 s each on 16 vCPUs (AMD EPYC).", "RPBE single point on a slab, with a search for lower electronic states, 2 runs (72 to 88 atoms): 49 to 53 s each on 16 vCPUs (AMD EPYC).", "rev-vdW-DF2 force constants of an adsorbate by finite differences in the DFT code, 3 runs (88 atoms): 577 to 1,019 s each on 16 vCPUs (AMD EPYC, Intel Xeon)."]}